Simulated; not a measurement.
{"formula": "K2Y4Cu4Se9", "space_group": "C2/m", "property": "spin–orbit splittings at the band edges", "method": {"name": "r²SCAN with spin–orbit coupling", "program": "dft", "known_error": "In our tests on 11 semiconductors with no atom heavier than tellurium, r²SCAN's split-off energies were typically 5% under the measured ones (in Carrier and Wei, arXiv:cond-mat/0403409), while its gaps are usually too narrow, and its spin splittings have had only one test against measurement (Sakano et al., arXiv:1205.3005)."}, "notes": ["The bands, and so the gap, were made self-consistent with spin–orbit coupling, with no atom moved.", "The crystal has an inversion, which with time reversal keeps every level twofold, so no band's spins are split.", "Coordinates of k are in the reciprocal axes of the conventional cell.", "The remaining notes are on the crystal's structure and ground state.", "r²SCAN puts Cu's and Ag's filled d levels too high, so such a compound's gap is typically 0.6 to 1.1 eV too narrow, and can close."], "caution": "Some of these results are doubtful; see the notes after them.", "values": {"r²SCAN_gap_without_the_coupling_eV": 0.95, "r²SCAN_gap_with_the_coupling_eV": 0.92, "valence_top_at": "Γ", "conduction_bottom_at": "zone-boundary point k = (1, 0, 0)", "valence_spin_splitting_meV": 0, "valence_spin_splitting_coefficient_α_eV_Å": 0, "conduction_spin_splitting_meV": 0, "conduction_spin_splitting_coefficient_α_eV_Å": 0}, "structure": {"cell": {"a": 14.247, "b": 4.1, "c": 16.479, "beta": 109.28}, "sites": [["K", "4i", 0.0321, 0, 0.7679], ["Y", "4i", 0.2333, 0, 0.6041], ["Y", "4i", 0.3449, 0, 0.9445], ["Cu", "4i", 0.2405, 0, 0.2285], ["Cu", "4i", 0.4274, 0, 0.5295], ["Se", "2a", 0, 0, 0], ["Se", "4i", 0.1348, 0, 0.4238], ["Se", "4i", 0.3018, 0, 0.105], ["Se", "4i", 0.3548, 0, 0.7777], ["Se", "4i", 0.392, 0, 0.3704]], "relaxed_in": "r²SCAN", "starting_structure": "a calculated one from the Materials Project"}, "ground_state": {"method": "r²SCAN", "program": "dft", "energy_above_hull_meV_per_atom": 6, "magnetic_order": "none"}, "notes_on_the_results": {"notes": ["Without the coupling, the valence edge at Γ has three levels within 248 meV. With it, the second pair of levels there lies 127 meV lower than the first, and the third 311 meV lower. The closest fit to one threefold level has a split-off energy of 162 meV. That doesn't count as a value, since without the coupling another level lies only 38 meV beyond them, and may be among those pairs.", "Without the coupling, the conduction edge isn't a threefold level that lies clear of the other bands, so it gets no split-off energy."]}, "run_times": {"this_property": ["r²SCAN+SOC single point with band energies (19 atoms, 40 k-points, with a search for the band edges over many further k-points): 35 s on 16 vCPUs (AMD EPYC)."]}}